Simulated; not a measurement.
{"property": "charge levels of a point defect", "host": "wurtzite AlN", "formula": "AlN", "space_group": "P6_3mc", "defect": "a vacancy of Al", "symbol": "v_Al", "method": "The defects' values and the gaps are calculated by DFT, and not measured. The main ones are the hybrid HSE06's, with PBE0's and r²SCAN's beside them where those were obtained. The program is the DFT code (and for some runs version 0.2.0), a plane-wave PAW code, at 420 eV, with one mean-value k-point in each supercell. In every functional the cell is held at r²SCAN's lattice, and the host's sites and the distances between them are r²SCAN's. At each charge r²SCAN relaxed many starts in the small cell (sites, bonds made or broken, spins and random moves), and the best of those in the main cell. HSE06 then relaxed the best few at the charges that might be stable, with further starts where a carrier might settle on one atom. PBE0, whose gap is wider, relaxed HSE06's lowest states again. Charged cells have Kumagai and Oba's correction (Phys. Rev. B 89, 195205), by our own code, with the static permittivity. Band edges are the perfect crystal's in the same functional, a hybrid's from a coarse mesh plus r²SCAN's change to a fine one, and they aren't shifted to the measured gap. As a check of the size, r²SCAN's lowest structures were relaxed again in the large cell. There is no spin–orbit coupling, dispersion term or vibrational energy. Each run's spin is collinear and fixed. Open shells with no net spin were tried only on dangling bonds in a covalent crystal, or where some moments had turned over by themselves. Holes on separate anions were mostly tried only with parallel spins, so their net spin is undecided.", "known_error": "Against 60 measured levels of pairs, most of them in Si and none a deep one in an oxide, this method's HSE06 missed by 0.09 eV on average and by at most 0.42, so close levels or spins may be in the wrong order, and 14 of the 60 came out metastable or at or beyond a band's edge. Against 18 measured binding energies HSE06 missed by 0.21 eV on average and by at most 0.74, nearly always binding too strongly. Other functionals' values weren't checked against measurements. Levels in wide-gap oxides and nitrides are probably less sure, since they move with the share of exact exchange. The large cell moved about 95% of r²SCAN's levels and bindings by 0.09 eV or less, though it tends to move a layered host's further. Searching 61 defects again, with three times the random moves, found a lower state in HSE06 for 5 of them, by 0.2 to 0.5 eV, and at 7 of 183 stable charges.", "definitions": "Each charge has the lowest sites, shape and spin that were found for it, so a level may join states on unlike sites. Levels are thermodynamic. Stable charges, structures and unlabelled values are HSE06's. A level at or just beyond an edge is of a localised state, and may lie inside the real gap, above all where HSE06's is too narrow. Another functional's values are for the same charges, from its own valence band, and may lie outside its own gap. They're left out where no such state was obtained in it, or its lowest isn't counted. A state isn't counted if a carrier has over 30% of its weight spread on the far half of the atoms, so shallow, hydrogen-like levels are missing, and such a donor or acceptor shows as charged across the gap. Nor is one in which the host breaks down at an extreme charge, by joining its anions with more holes than the parts bring or by further atoms leaving their sites, though most that have a milder charge's shape do count, as do most pairs with v_O at +2. Such states weren't searched in full. A state's energy is its cell's less the perfect cell's, with its electrons exchanged at the valence band's top and no reservoir for its atoms. Its nearest atoms are in Å from its middle. An atom's moment is the spin in its share of the cell, which can be a neighbour's dangling bond's. A small v is a vacancy.", "notes_with_values_in_HSE06_unless_they_name_another_method": ["Some of these results are doubtful; see the notes after them."], "band_gap_eV": {"HSE06": 5.6, "PBE0": 6.32, "r2SCAN": 4.88}, "stable_charges_in_HSE06": [1, 0, -1, -2, -3], "charge_transition_levels": [{"transition": "(+1/0)", "above_valence_band_eV": {"HSE06": 1.01, "PBE0": 1.41, "r2SCAN": 0.33, "r2SCAN_in_the_large_cell": 0.35}, "below_conduction_band_in_HSE06_eV": 4.59}, {"transition": "(0/-1)", "above_valence_band_eV": {"HSE06": 2.03, "PBE0": 2.39, "r2SCAN": 1.5, "r2SCAN_in_the_large_cell": 1.51}, "below_conduction_band_in_HSE06_eV": 3.57}, {"transition": "(-1/-2)", "above_valence_band_eV": {"HSE06": 2.4, "PBE0": 2.77, "r2SCAN": 1.94, "r2SCAN_in_the_large_cell": 1.96}, "below_conduction_band_in_HSE06_eV": 3.2}, {"transition": "(-2/-3)", "above_valence_band_eV": {"HSE06": 2.85, "PBE0": 3.22, "r2SCAN": 2.38, "r2SCAN_in_the_large_cell": 2.34}, "below_conduction_band_in_HSE06_eV": 2.75}], "states": [{"method": "HSE06", "charge": 1, "stable_for_fermi_levels_eV": [0.0, 1.01], "net_spin_μB": 0, "structure": "A 4-fold site of Al is empty. Its largest moments, in μB, are 0.84 on N, 0.84 on N, -0.84 on N and -0.81 on N. With opposed moments it may be a broken-symmetry stand-in, in which case the true spin state and the gaps to other spins may differ.", "energy_eV": {"HSE06": 546.723}, "of_which_Kumagai_Oba_correction_eV": 0.084, "nearest_atoms": ["N -1.76 -1.02 -0.67", "N 1.76 -1.02 -0.67", "N 0.00 2.04 -0.67", "N 0.00 0.00 2.15"], "next_state_found": {"method": "HSE06", "higher_by_eV": {"HSE06": 0.0}, "net_spin_μB": 2, "structure": "A 4-fold site of Al is empty. Its largest moments, in μB, are 0.85 on N, 0.85 on N, 0.85 on N and -0.80 on N. With opposed moments it may be a broken-symmetry stand-in, in which case the true spin state and the gaps to other spins may differ."}}, {"method": "HSE06", "charge": 0, "stable_for_fermi_levels_eV": [1.01, 2.03], "net_spin_μB": 3, "structure": "A 4-fold site of Al is empty. Its largest moments, in μB, are 0.71 on N, 0.70 on N, 0.70 on N and 0.54 on N.", "energy_eV": {"HSE06": 547.737}, "of_which_Kumagai_Oba_correction_eV": 0, "nearest_atoms": ["N 0.00 0.00 2.06", "N 1.72 -1.00 -0.65", "N -1.72 -1.00 -0.65", "N 0.00 1.99 -0.65"], "next_state_found": {"method": "HSE06", "higher_by_eV": {"HSE06": 0.12}, "net_spin_μB": 1, "structure": "A 4-fold site of Al is empty. Its largest moments, in μB, are -0.84 on N, 0.79 on N, 0.79 on N and 0.14 on N. With opposed moments it may be a broken-symmetry stand-in, in which case the true spin state and the gaps to other spins may differ."}}, {"method": "HSE06", "charge": -1, "stable_for_fermi_levels_eV": [2.03, 2.4], "net_spin_μB": 2, "structure": "A 4-fold site of Al is empty. Its largest moments, in μB, are 0.80 on N, 0.76 on N and 0.11 on N.", "energy_eV": {"HSE06": 549.764}, "of_which_Kumagai_Oba_correction_eV": 0.318, "nearest_atoms": ["N 1.68 -0.99 -0.60", "N -0.02 1.95 -0.60", "N -0.01 0.00 2.14", "N -1.76 -1.02 -0.66"]}, {"method": "HSE06", "charge": -2, "stable_for_fermi_levels_eV": [2.4, 2.85], "net_spin_μB": 1, "structure": "A 4-fold site of Al is empty. Its largest moments, in μB, are 0.81 on N.", "energy_eV": {"HSE06": 552.167}, "of_which_Kumagai_Oba_correction_eV": 1.028, "nearest_atoms": ["N -1.70 -1.00 -0.64", "N 0.02 1.98 -0.64", "N 1.77 -1.02 -0.67", "N 0.02 -0.01 2.23"]}, {"method": "HSE06", "charge": -3, "stable_for_fermi_levels_eV": [2.85, 5.6], "net_spin_μB": 0, "structure": "A 4-fold site of Al is empty.", "energy_eV": {"HSE06": 555.015}, "of_which_Kumagai_Oba_correction_eV": 2.114, "nearest_atoms": ["N -1.73 -1.00 -0.63", "N 1.73 -1.01 -0.64", "N 0.00 2.01 -0.64", "N 0.00 0.00 2.37"]}], "search": {"charges_tried": [-5, -4, -3, -2, -1, 0, 1, 2, 3], "r2SCAN_relaxations_in_the_small_cell": 608, "r2SCAN_relaxations_in_the_main_cell": 37, "HSE06_relaxations": 12}, "host_crystal": {"lattice": "relaxed in r²SCAN", "primitive_cell_Å": ["3.1066 0.0000 0.0000", "-1.5533 2.6904 0.0000", "0.0000 0.0000 4.9785"], "atoms_Å": ["Al 0.0000 1.7936 0.0010", "Al 1.5533 0.8968 2.4902", "N 0.0000 1.7936 1.9008", "N 1.5533 0.8968 4.3900"], "static_permittivity_in_r2SCAN_xx_yy_zz": [7.7, 7.7, 9.1], "supercells": {"small": {"atoms": 72, "nearest_image_Å": 9.6}, "main": {"atoms": 160, "nearest_image_Å": 12.4, "matrix": [[-4, 0, 0], [1, -2, 2], [2, 5, 0]], "k_point": [0.188, 0.145, 0.25]}, "large": {"atoms": 320, "nearest_image_Å": 15.9}}}, "notes_on_the_results": {"notes_with_values_in_HSE06_unless_they_name_another_method": ["v_Al(+1) has another spin within 0.1 eV, so its spin is undecided.", "In r²SCAN, at some Fermi levels, the atoms of v_Al are lower as another defect of charge +3, which isn't counted. There: One N lies on a 4-fold site of Al, with 3 N at 1.57 to 1.58 Å. A 4-fold site of N is empty, 2.01 Å from the N. Of the host's other atoms, these have drawn together: Al–N from 3.08 to 2.26 Å."]}, "run_times": ["search of many r²SCAN relaxations, four at a time, in the small cell, 9 runs (71 atoms): 276 to 1,703 s each on 16 vCPUs (AMD EPYC).", "r²SCAN relaxation, in the main cell, 38 runs: 25 to 280 s each on 8 vCPUs (AMD EPYC).", "HSE06 band edges, in the primitive cell (4 atoms): 8 s on 32 vCPUs (AMD EPYC).", "r²SCAN band edges, in the primitive cell, 2 runs (4 atoms): 6 to 10 s each on 32 vCPUs (AMD EPYC).", "HSE06 relaxation, in the main cell, 13 runs: 5 to 12 s each on one H100.", "r²SCAN relaxation, in the large cell: 29 s on 32 vCPUs (AMD EPYC).", "r²SCAN relaxation, in the large cell, 5 runs: 5 to 8 s each on one H100.", "PBE0 relaxation, in the main cell, 6 runs: 4 to 7 s each on one H100.", "PBE0 band edges, in the primitive cell (4 atoms): 9 s on 32 vCPUs (AMD EPYC)."]}